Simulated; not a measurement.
{"film": "amorphous Ga–Zn oxide (Ga:Zn = 1:2)", "defect": "one added H", "series": "Added H atoms in amorphous Ga–Zn oxide (Ga:Zn = 1:2), from site to site", "method": "Plane-wave PAW DFT in our DFT code, at the one k-point (¼, ¼, ¼) and at the film's own fixed lattice. r²SCAN found the structures, with the middle of a smooth cutoff at 330 eV in the searches and then at 540 eV. HSE06, DD-PBE0 and HISS are single points at those structures, at 510 eV. DD-PBE0 has 1/ε∞ = 0.302 of exact exchange, by the film's calculated ε∞, and HISS is a double range-separated hybrid. An even number of electrons was relaxed without spin, and then tested for a lower magnetic state in r²SCAN, but in the hybrids only at saddles with a narrow gap. \"HSE06, relaxed\" is no single point, but has each structure converged again in HSE06. At each charge DFT relaxed starting structures about the site, and for a full shell that stayed there a learned potential proposed more. The lowest form at the site was taken, which needn't be the lowest in the cell. Where hops were searched, it then settled, step by step, into any lower minimum that it reaches with its electrons kept, either over less than 0.2 eV or, if that minimum is no hop away, by a way no higher than its lowest hop. Values are for the settled form unless they say otherwise. H was searched throughout one sphere, of radius 3.5 Å about an O, so its forms lie at different places. At +1 it's a hydroxyl. At −1 it was searched as H⁻ on metal, and separately as a hydroxyl beside two electrons that metals trap within 4.2 Å of the H, and a level takes the lower of those in each method unless it says otherwise. That second search mostly began by drawing two metals together as the O between them made way. It had no learned potential, hops or settling, so how fast its form arises is unknown, and charge 0 wasn't started from it. A formation energy has the Fermi level at the conduction edge, counts O from ½O₂ and H from ½H₂ at rest, and has Kumagai and Oba's correction for a charge's images. A level (q/q′) is the Fermi level at which those charges tie. Levels are counted from the same method's conduction edge in the perfect cell, with its atoms at rest, so a negative one is in the gap and a positive one in the band. That edge is at Γ, from a 2×2×2 mesh. Electrons that spread over more than a quarter of the atoms are the band's, and give no value. Atoms' shares and charges, lengths and harmonic wavenumbers are r²SCAN's. A free energy adds the ideal gas and three modes for each atom that comes or goes, and no other change in the film's vibrations or edges. To see whether the glass itself had relaxed, each full shell's form was undone, with any missing O put back in the best of up to 25 holes. A form one hop away wasn't, and may include such a gain. It's the end of one of the lowest few hops, and others may end lower. In, Ga and Zn count as bonded to O within 2.65, 2.35 and 2.5 Å, and to H within 2.45, 2.2 and 2.25. A bond to O is broken or made if it passes that by 0.15 Å on both sides. Coordinates are in Å from the O, the vacant site, the H or the middle of two H.", "film's_making": "The film is modelled by 7 cubic, periodic and stoichiometric cells of 156 atoms, with no surface and no hydrogen of their own. A learned potential cooled each from a melt, at 30 K/ps from 1,900 to 700 K, at no pressure. Most compositions were cooled more slowly, but those like this one then tend to crystallise. 1 more of this film's cells was dropped for beginning to crystallise. r²SCAN relaxed the cells to zero pressure, though a cube keeps a shear stress of about 1 GPa, and aged them: it put a vacancy (neutral, and +2) or a proton at each O, or a hydride beside each metal atom, relaxed, undid that and relaxed again, and kept any form that was over 0.04 eV lower with no O–O or metal–metal bond. A wider search can still find lower ones. A sputtered or ALD film isn't made so, and its structure may differ.", "known_errors": "At 34 sites r²SCAN's search was repeated with twice the effort and another seed. Of their 60 forms, 49 kept their energy within 0.05 eV. Seven came out lower, by up to 0.4 eV (about 30% of r²SCAN's gap), and four higher, by up to 0.75. Forms in five compositions were relaxed again in cells eight times as large, in r²SCAN at the lower cutoff and with no new search. Some bare vacancies then gave their electrons to the band, and fell by 0.4 to 1.5 eV (30% of r²SCAN's gap or more), so the small cell can hold forms that a film wouldn't. They were all three neutral ones whose filled level lay within 0.3 eV of the conduction edge, three of 13 from there to 0.7, and seven of nine at +1 within 0.6, but none of 13 deeper forms. With electrons kept at the defect, 39 levels moved by 0.05 eV (root mean square; 4% of that gap), and 81 formation energies by 0.06, but 20 others, in which more than five atoms move over 0.5 Å, by 0.18 (15%). At the same structures, 16 r²SCAN levels differed in VASP by 0.04 eV, and 40 formation energies by 0.07 (root mean squares; 3 and 5% of the gap). From each method's conduction edge, 29 levels lay on average 0.57 eV higher in r²SCAN than in the RPA with G₀W₀'s edge, and 0.40 higher in HSE06 (19 and 14% of G₀W₀'s gap). DD-PBE0's and HISS's differed from the RPA's by 2 and 5% of it (root mean squares), though their gaps are 17% wider. Those tests were made before the hydroxyl was searched at −1. With about twice the starts its energy stayed within 0.05 eV at 17 of 24 sites, fell at six, by up to 0.3 eV (about 25% of r²SCAN's gap), and rose at one, by 0.4. A site then also starts from the whole cell's other minima, which lowered about one in eight, by a median of 0.3 eV and up to 1.2. Others may be missed by as much. In cells eight times as large, 20 forms with two electrons trapped beside one H were relaxed again too. Five of the nine whose filled level lay over r²SCAN's conduction edge or within 0.3 eV of it gave them to the band, but none of 11 deeper ones. With their electrons kept, their levels moved by 0.05 eV (root mean square; 3% of r²SCAN's gap). With the hydroxyl, 13 r²SCAN levels differed in VASP by 0.02 eV (2% of the gap), and 11 lay on average 0.57 eV over the RPA's, HSE06's 0.36 over, DD-PBE0's 0.04 under and HISS's 0.06 over (19, 12, 1 and 2% of G₀W₀'s gap). The correction for images puts its whole charge at the H, which by a model of two point charges lowers its level by about 0.02 eV.", "lab_check": "We found no measured thermodynamic level or formation energy of this defect in an amorphous film, so those and their trends with composition are unchecked. r²SCAN and HSE06 make H a shallow donor in crystalline ZnO, In₂O₃ and β-Ga₂O₃, as H or muonium is observed to be, while DD-PBE0 and HISS put its (+1/−1) level 0.3 eV under β-Ga₂O₃'s conduction edge. In dense amorphous InGaZnO₄ each method makes the lowest H⁺ stabler than the lowest H⁻ up to the conduction edge, in all eight cells, and in HSE06 no neutral atom was stable at any of 58 sites, as measured carriers and muons imply. A hydroxyl beside two trapped electrons, which was searched after that check, is stabler than the cell's lowest H⁺ at the edge in one of them in DD-PBE0 and HISS, and in none in r²SCAN or HSE06. With no bar set, H⁻'s filled level there (at the 50 or so sites where it stood out from the valence band) was on average 27% shallower in HSE06 than a measured state that grows with H but may be OH's, and 3 to 6% deeper in HISS and DD-PBE0. Five of hydrogen's harmonic wavenumbers in crystalline ZnO and In₂O₃ were 5.3% from measured ones in r²SCAN (root mean square, with the stretches' anharmonicity taken out), which just misses our bar of 5%. HSE06's gap of amorphous InGaZnO₄ is 21% under measured ones, and DD-PBE0's and HISS's are 8 to 9% over.", "cell": {"atoms": "Ga24 Zn48 O84", "side_Å": 12.56, "film's_density_g/cm³": 5.14}, "site": "cell 1, site 123, an O that was chosen at random, apart from its cell's others", "cell's_gap_eV": {"r²SCAN": 1.54, "HSE06": 2.8, "DD-PBE0": 4.03, "HISS": 3.71, "HSE06, relaxed": 2.83}, "calculated_static_permittivity_in_the_correction": 10.6, "charges": [{"charge": "+1", "starting_structures": "49, of which 10 went to another place or bonding", "hydrogen_is": "a hydroxyl", "hydrogen": [{"nearest_O_Å": 0.973, "next_O_Å": 2.34, "between_those_O_Å": 3.15, "nearest_O's_metals": "Zn at 2.06 Å (4 O), Zn at 2.21 Å (4 O), Zn at 2.30 Å (5 O)", "Bader_charge_e": 0.58}], "from_the_chosen_site_Å": 2.9, "film's_change": {"furthest_move": "Zn by 1.33 Å", "move_over_0.5_Å": "3 Zn", "bonds_broken": "3 Zn–O", "bonds_made": "2 Zn–O"}, "atoms_within_3.5_Å_xyz": "H 0.00 0.00 0.00; O 0.33 0.72 -0.56; O -1.40 -1.87 -0.11; Zn 1.03 -0.61 -2.18; Zn -0.13 2.33 1.02; Zn 2.21 1.55 -0.37; O -1.58 1.28 1.94; Zn -2.21 -0.94 -1.61; O 1.61 -2.15 -1.12; O -0.64 -1.62 -2.56; Zn 2.80 -1.42 0.30; Ga -0.16 -2.92 -1.22; O -0.88 -1.51 2.76; O -3.06 0.61 -0.98; Zn -1.97 2.10 -1.56; Ga -2.16 -2.05 1.55; O 1.89 2.55 1.26; Zn -3.27 0.62 0.98", "H's_wavenumbers_cm⁻¹": [3629, 859, 701], "formation_energy_eV": {"r²SCAN": -0.71, "HSE06": -0.46, "DD-PBE0": 0.0, "HISS": -0.19, "HSE06, relaxed": -0.45}, "of_which_the_images'_correction_in_r²SCAN_eV": 0.11, "to_add_for_a_free_energy_eV": {"for its H, against 0.05 bar of H₂": {"100 °C": 0.44}}}, {"charge": "0", "searched_without": "any start from the hydroxyl beside trapped electrons, which with one electron may be a form too, and the lowest", "starting_structures": "2, of which 2 gave electrons to the conduction band", "no_form": "r²SCAN found none here, and the hybrids weren't tried."}, {"charge": "−1", "searched_as": "H⁻ on metal", "starting_structures": "45, of which 8 went to another place or bonding", "hydrogen_is": "H on metal", "hydrogen": [{"nearest_O_Å": 2.757, "its_metals": "Zn at 1.71 Å (3 O), Zn at 1.72 Å (3 O)", "Bader_charge_e": -0.46}], "from_the_chosen_site_Å": 2.98, "film's_change": {"furthest_move": "Zn by 0.83 Å", "move_over_0.5_Å": "2 Zn and 1 O", "bonds_broken": "2 Zn–O"}, "atoms_within_3.5_Å_xyz": "H 0.00 0.00 0.00; Zn -1.46 0.84 -0.32; Zn 0.27 -1.70 0.04; O -1.48 2.00 1.19; Zn 0.11 1.60 2.26; O -1.28 1.07 -2.21; O -1.48 -2.18 0.89; Ga 0.47 1.59 -2.27; O 1.44 -1.98 -1.48; O 2.11 1.26 -1.52; O 1.65 -1.99 1.42; O -0.76 -0.02 2.95; Zn 2.69 -0.60 -1.42; Zn -2.39 -0.59 1.94; O -3.14 -0.23 0.01; Zn 1.01 -0.87 2.96; O 1.59 2.49 1.42; O 0.04 3.20 -1.38", "H's_wavenumbers_cm⁻¹": [1508, 890, 620], "highest_filled_Kohn–Sham_level_with_over_8%_on_H,_where_near_or_over_the_valence_edge_eV": {"r²SCAN": -1.25, "HSE06": -2.34, "DD-PBE0": -3.53, "HISS": -3.16, "HSE06, relaxed": -2.33}, "formation_energy_eV": {"r²SCAN": 0.89, "HSE06": 0.74, "DD-PBE0": 0.22, "HISS": 0.35, "HSE06, relaxed": 0.71}, "of_which_the_images'_correction_in_r²SCAN_eV": 0.14, "to_add_for_a_free_energy_eV": {"for its H, against 0.05 bar of H₂": {"100 °C": 0.3}}}, {"charge": "−1", "searched_as": "a hydroxyl beside two trapped electrons", "starting_structures": "78, of which 11 gave electrons to the conduction band, 14 went to another place or bonding and 5 trapped their charge elsewhere in the film", "hydrogen_is": "a hydroxyl", "hydrogen": [{"nearest_O_Å": 0.969, "next_O_Å": 2.31, "between_those_O_Å": 2.69, "nearest_O's_metals": "Ga at 1.92 Å (4 O), Zn at 1.98 Å (4 O)", "Bader_charge_e": 0.58}], "trapped_electrons": {"of_the_highest_filled_level": "Zn with 3 O has 22% (and gains 0.51 e), Ga with 3 O has 21% (and gains 0.67 e)", "closest_of_those_metals": "Zn–Ga at 2.38 Å, against 3.14 in the perfect film"}, "from_the_chosen_site_Å": 3.2, "film's_change": {"furthest_move": "O by 1.06 Å", "move_over_0.5_Å": "3 O, 1 Ga and 1 Zn", "bonds_broken": "1 Ga–O and 2 Zn–O", "bonds_made": "2 Zn–O"}, "atoms_within_3.5_Å_xyz": "H 0.00 0.00 0.00; O -0.83 -0.31 -0.40; Ga -1.87 -0.60 1.18; O -0.46 -0.07 2.26; Zn -1.09 1.09 -1.78; O 0.55 2.11 -1.42; Ga 1.23 -1.08 2.12; Ga 0.22 -1.61 -2.22; O 1.86 -0.72 -1.90; Zn 2.93 0.03 -0.34; O 2.56 0.14 1.52; O -0.03 -2.91 -0.92; O -0.52 -0.19 -3.13; O -1.42 2.63 1.16; Zn 1.44 -2.84 0.53; Zn 1.41 0.86 -2.90; Ga -0.90 1.82 2.80; Zn 0.06 3.46 0.09", "H's_wavenumbers_cm⁻¹": [3678, 961, 630], "trapped_electrons'_Kohn–Sham_level_eV": {"r²SCAN": -0.46, "HSE06": -1.17, "DD-PBE0": -2.24, "HISS": -1.73, "HSE06, relaxed": -1.17}, "formation_energy_eV": {"r²SCAN": 0.87, "HSE06": 0.66, "DD-PBE0": 0.17, "HISS": 0.37, "HSE06, relaxed": 0.64}, "of_which_the_images'_correction_in_r²SCAN_eV": 0.12, "to_add_for_a_free_energy_eV": {"for its H, against 0.05 bar of H₂": {"100 °C": 0.44}}, "relaxed_at_+1,_in_r²SCAN_at_the_lower_cutoff": {"over_the_form_given_at_+1_eV": 0.5, "film's_furthest_atom_from_its_first_place_Å": 0.96}}], "level_(+1/−1)_from_the_conduction_edge_eV": {"r²SCAN": 0.79, "HSE06": 0.56, "DD-PBE0": 0.08, "HISS": 0.27, "HSE06, relaxed": 0.54}, "that_level_with_each_form_at_−1_eV": {"searched as H⁻ on metal": {"r²SCAN": 0.8, "HSE06": 0.6, "DD-PBE0": 0.11, "HISS": 0.27, "HSE06, relaxed": 0.58}, "searched as a hydroxyl beside two trapped electrons": {"r²SCAN": 0.79, "HSE06": 0.56, "DD-PBE0": 0.08, "HISS": 0.28, "HSE06, relaxed": 0.54}}, "stable_charge_at_the_conduction_edge,_before_any_hop": {"r²SCAN": "+1", "HSE06": "+1", "DD-PBE0": "+1", "HISS": "+1", "HSE06, relaxed": "+1"}, "those_methods_agree_on_it": true, "notes": ["At charge +1, the film doesn't go back once the defect is undone, but in r²SCAN stays 0.23 eV over where it began.", "In the second form at −1, a start whose charge was trapped further off, and so doesn't count as this defect's, lay 0.1 eV lower in the search."], "note_on_the_runs": "A run of rough relaxations has up to four, with the time of all and the steps of the longest.", "run_times": ["rough r²SCAN relaxations of a search, in our DFT code, 52 runs (156 to 157 atoms): 90 to 1,621 s each on 4 vCPUs (AMD EPYC, AMD EPYC 9755, Intel Xeon).", "relaxations with a learned potential, and not DFT, 2 runs (157 atoms): 6 s each on one shared H100.", "r²SCAN relaxation and single point, in our DFT code, 5 runs (156 to 157 atoms): 136 to 302 s each on 8 vCPUs (AMD EPYC, AMD EPYC 9755, Intel Xeon).", "single points in HSE06, DD-PBE0, HISS, with the search for lower states, in our DFT code, 3 runs (157 atoms): 36 to 53 s each on one H100.", "HSE06 relaxation and single point, in our DFT code, 3 runs (157 atoms): 21 to 22 s each on one H100.", "r²SCAN force constants by finite differences, in our DFT code, 3 runs (157 atoms): 312 to 599 s each on 8 vCPUs (AMD EPYC, AMD EPYC 9755, Intel Xeon).", "the molecule H₂ in each method, in our DFT code (2 atoms): 42 s on one H200.", "rough r²SCAN relaxations of a search, in our DFT code (156 atoms): 7 s on one H200.", "r²SCAN relaxation and single point, in our DFT code (156 atoms): 11 s on one H200.", "single points in HSE06, DD-PBE0, HISS, with the search for lower states, in our DFT code (156 atoms): 33 s on one H200.", "HSE06 relaxation and single point, in our DFT code (156 atoms): 18 s on one H200.", "single points in r²SCAN, HSE06, DD-PBE0, HISS, with the search for lower states, in our DFT code (156 atoms): 92 s on one H200.", "single points in HSE06, with the search for lower states, in our DFT code (156 atoms): 30 s on one H200."]}